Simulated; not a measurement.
{"formula": "RbEu2F8", "space_group": "C2/m", "property": "electric field gradients and quadrupole couplings", "method": {"name": "r²SCAN", "program": "dft", "known_error": "In our tests on 74 crystals, none a known magnet or with a U, 83 quadrupole couplings lay typically 10% from the measured ones, but small ones can be far off, and in four salts with nearly degenerate d orbitals Fe's Mössbauer splittings were mostly 1.6 to 3 times too large."}, "notes": ["The gradients are for atoms at rest. Vzz is the tensor's principal value of largest size. A coupling is the size of eQVzz/h, for the isotope's tabulated quadrupole moment Q (Stone, IAEA, INDC(NDS)-0833, 2021). A site's number counts its element's sites in the structure's order.", "Spin–orbit coupling is left out, which can move the gradients at and beside Eu. In our tests it moved some heavy elements' by next to nothing, and Bi's in Bi₂Se₃ by over half.", "The gradients are those of the magnetic state, whose order, uneven filling of the orbitals or slight distortion can give a site a gradient or an asymmetry that the structure's symmetry forbids. Where it makes a site's atoms differ, the largest is given. An NQR line leaves out the hyperfine field of that order, which would split it.", "The remaining notes are on the crystal's structure and ground state.", "r²SCAN can make the volume of a compound of divalent Eu 5% too small. It also binds trivalent Eu too weakly, by about 0.6 eV for each Eu atom beyond its usual error, in our test against measurement.", "r²SCAN can choose the wrong magnetic order in a metal."], "caution": "Some of these results are doubtful; see the notes after them.", "structure": {"cell": {"a": 6.965, "b": 10.933, "c": 4.371, "beta": 97.29}, "sites": [["Rb", "2a", 0, 0, 0], ["Eu", "4h", 0, 0.3263, 0.5], ["F", "4g", 0, 0.2732, 0], ["F", "4i", 0.4025, 0, 0.2413], ["F", "8j", 0.1895, 0.1473, 0.5642]], "relaxed_in": "r²SCAN", "starting_structure": "a guess, made by putting other elements into another crystal's structure, and relaxing or resizing it with learned potentials"}, "values": {"sites": {"Rb": {"Vzz_1e21_V_per_m2": -0.7, "asymmetry": 0.47, "Vzz_axis": "at 38° to its shortest bond (to F)", "isotope": "87Rb", "quadrupole_coupling_size_MHz": 2.25, "highest_NQR_line_MHz": 1.17}, "Eu": {"Vzz_1e21_V_per_m2": null}, "F1": {"Vzz_1e21_V_per_m2": 4.31, "asymmetry": 0.28}, "F2": {"Vzz_1e21_V_per_m2": -4.47, "asymmetry": 0.2}, "F3": {"Vzz_1e21_V_per_m2": 5.46, "asymmetry": 0.55}}}, "ground_state": {"method": "r²SCAN", "program": "dft", "energy_above_hull_meV_per_atom": 1, "magnetic_order": "antiferromagnetic"}, "notes_on_the_results": {"notes": ["In 10²¹ V/m², Vzz comes out as +8.21 (asymmetry 0.73) at Eu. That isn't given as a value, since the f shell isn't half full, and this calculation can't be relied on for which of its orbitals are filled.", "At F1, F2 and F3, a coarser mesh of k-points may change the gradient by up to a quarter, or by 0.04 × 10²¹ V/m² where it is small.", "The remaining notes are on the crystal's structure and ground state.", "Its Eu has a moment of about 6 μB, which marks it as trivalent, or nearly so. The real trivalent ion has no moment in its ground state, since its orbital moment, which is left out here, cancels its spin. r²SCAN also puts its one empty majority-spin 4f level at or just above the Fermi level, which closes any real gap or makes it far too narrow.", "Against the structure on which the magnetic orders were first compared, the lowest one's relaxation strains the crystal by up to 1.1%.", "The ground state's Fermi level lies about 0.1 eV below a gap of about 0.5 eV, with 2 holes between them for every 22 atoms. r²SCAN puts europium's filled 4f states too high, which often closes a gap. In that functional the crystal's electrons nearly fill whole bands, so the real one may well be a semiconductor."]}, "run_times": {"this_property": ["r²SCAN single point with electric field gradients, 2 runs (22 atoms, spin-polarised): 68 s (252 k-points) and 70 s (600 k-points) on 16 vCPUs."]}}